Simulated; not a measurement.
{"material": "amorphous SiO₂/largely crystalline HfO₂ with an oxide layer of 75% Ta and 25% Ca", "family": "dipole layers between amorphous silica and largely crystalline hafnia", "design": {"dopant": "Ca", "codopant": "Ta", "share": 75}, "added_cations_1e14_per_cm2": {"Ca": 1.81, "Ta": 5.44}, "method": "Learned potentials made this structure. NEP89 quenched the two films, and PET-MAD relaxed them, and then, with every mass set to 25 u, melted the middle of the stack at 5000 K, held it at 3200 K for 4.5 ps, cooled it to 1400 K in 9 ps and then to 100 K, and relaxed it. r²SCAN at 500 eV (PAW, Γ point, dipole correction) then relaxed it for up to 12 steps, towards 0.12 eV/Å. Atoms tagged 0 stayed where the potentials put them, and those tagged 2 moved as one body. The undoped stacks' and crystalline oxides' values were calculated beforehand in the DFT code, with the same PAW files. A threshold shift is the vacuum step of a blank, which is the same stack with a layer of HfO₂, less this stack's.", "check_against_measurements": "This method missed its check: for six elements, differences between mean shifts were 0.32 V off, where 0.25 was allowed and predicting no change gives 0.44. That supports a large change's direction, and not its size. The other quantities are unchecked. No measured shift was compared for Ca.", "limits": "There is no silicon channel, gate metal or fixed charge, and the layer was put at the interface by hand. The potentials have no explicit long-range electrostatics. PET-MAD's energies favour large dipoles more than r²SCAN's do, so it probably exaggerates differences between layers. The slab's free faces can set its gap. The melt's height is fixed by an assumed volume for each oxide, which the added thickness mostly repeats.", "note": "This is one small glass. Its step scatters from glass to glass by 0.6 to 1.2 V, depending on the layer, so only the mean of many is a prediction. A state's shares are as the DFT code divides it among the atoms, and another division would give other shares.", "zero_of_the_shifts": "The blank only adds HfO₂ to HfO₂, which should shift nothing, yet its vacuum step lies 0.26 ± 0.05 V from that of the stack with no layer, for an unknown cause. So the zero of these shifts is unsure by about that much, and those from the blank were mostly more negative than the measured ones.", "threshold_shift_of_all_cells_V": {"mean": -0.268, "standard_error": 0.07, "cells": 128, "mean_from_the_stack_with_no_layer": -0.003}, "r2SCAN": {"vacuum_step_hafnia_less_silica_eV": -0.557, "slab_gap_eV": 3.368, "highest_filled_state_shares": {"O": 0.95, "Si": 0.0, "Hf": 0.05, "Ta": 0.0, "Ca": 0.0}, "lowest_empty_state_shares": {"O": 0.37, "Si": 0.0, "Hf": 0.06, "Ta": 0.56, "Ca": 0.01}, "threshold_shift_V": -1.002, "largest_force_left_eV_per_angstrom": 1.446, "dopants": {"Ca": {"effective_coordination_number": 4.76, "oxygen_bond_angstrom": 2.37, "share_of_its_oxygens_on_Si": 0.27, "share_of_its_oxygens_on_Hf": 0.45}, "Ta": {"effective_coordination_number": 5.1, "oxygen_bond_angstrom": 1.952, "share_of_its_oxygens_on_Si": 0.3, "share_of_its_oxygens_on_Hf": 0.57}}, "Si_O_Si_bridges": 44, "oxygens_on_one_Si": 8, "O_O_bonds": 0}, "structure_from_the_learned_potentials": {"cell_angstrom": [10.5, 10.5, 30.0], "elements": "O O Si O O O O Si Si O O Si O O O Si O O Si Si Si O O Si O O O Si O O Si Si O O O O O Si Si O O O Si Si O O Si O O Si O O O O O O O O O Si O Si Si O O O O Si Si O O Si O Hf O Hf O Hf Hf O O Hf Hf O O O O Hf O O O O O O O Hf O Hf O Hf O Hf O O Hf O O Hf O O O Hf O Hf O O O O O Hf O O O Hf O O O O Hf Hf O Hf Hf Hf O O O Hf O O O O O Hf O O O Ta Ta O O Ta O O O O O O O Ta Ta O O Ca O O Ta O Ca", "tags": "0111010001010011100100100000110011000100101011101110101000011010111101111122111211212222112221121111121221112222222211111211121212211212222112221111111111111111111111111", "positions_angstrom": [[2.293, 9.936, 7.458], [7.201, 9.271, 13.001], [4.057, 7.287, 11.75], [10.003, 3.387, 12.186], [10.026, 10.475, 7.664], [6.004, 4.61, 12.686], [7.614, 9.796, 6.355], [3.198, 8.731, 6.864], [0.568, 2.601, 8.932], [4.528, 3.423, 10.665], [9.346, 1.275, 5.567], [3.778, 0.715, 11.958], [1.461, 1.271, 8.939], [9.196, 4.045, 5.698], [4.98, 0.655, 13.078], [6.323, 6.222, 10.052], [4.93, 8.648, 11.657], [6.15, 9.936, 8.51], [1.002, 10.329, 8.358], [5.996, 3.732, 11.322], [3.392, 6.002, 7.74], [3.493, 7.612, 8.017], [6.539, 2.279, 11.663], [0.441, 7.893, 6.064], [5.853, 1.203, 6.549], [0.282, 7.858, 7.705], [1.754, 5.787, 7.807], [6.083, 5.442, 7.006], [7.088, 7.53, 10.725], [4.36, 0.673, 10.429], [0.398, 6.431, 8.516], [9.341, 2.633, 6.487], [6.893, 4.734, 10.393], [2.672, 4.642, 11.574], [2.081, 8.043, 5.792], [0.166, 2.857, 7.39], [4.703, 9.292, 6.382], [3.176, 4.115, 10.068], [6.062, 10.117, 6.894], [10.09, 9.16, 5.483], [1.061, 3.949, 19.157], [6.029, 2.026, 9.01], [0.028, 4.448, 13.291], [9.2, 10.286, 6.258], [1.013, 9.486, 9.765], [1.702, 3.616, 9.548], [1.136, 9.874, 11.347], [9.614, 5.577, 7.92], [0.507, 0.825, 11.653], [2.827, 3.659, 12.863], [9.787, 2.359, 9.916], [6.267, 6.156, 8.449], [4.23, 6.786, 13.292], [4.55, 5.86, 6.539], [2.635, 10.048, 11.983], [10.116, 6.56, 5.552], [7.469, 5.895, 6.233], [5.995, 3.833, 7.01], [8.076, 2.392, 7.467], [5.812, 0.548, 9.7], [2.491, 7.283, 11.43], [9.087, 5.544, 6.343], [9.834, 1.932, 11.504], [3.85, 4.76, 8.71], [0.402, 8.551, 12.019], [0.317, 5.945, 12.657], [4.805, 6.31, 10.682], [0.881, 7.041, 11.592], [6.465, 2.39, 7.492], [8.675, 1.114, 12.28], [0.381, 6.557, 10.107], [6.561, 8.856, 11.573], [10.07, 1.787, 20.774], [6.332, 8.595, 18.978], [4.62, 0.466, 22.508], [8.112, 1.728, 24.087], [2.766, 9.848, 20.928], [1.25, 5.901, 20.418], [3.157, 3.33, 19.208], [6.358, 2.879, 24.516], [1.931, 5.708, 15.984], [6.419, 3.606, 19.03], [9.858, 4.313, 22.984], [4.932, 2.206, 19.426], [4.619, 5.715, 22.502], [9.865, 0.437, 24.461], [1.108, 0.471, 22.503], [4.614, 6.975, 24.084], [9.985, 1.087, 18.486], [3.234, 8.126, 16.405], [9.868, 8.128, 24.514], [8.115, 8.444, 22.701], [4.617, 8.442, 22.695], [9.669, 9.322, 16.358], [7.969, 7.606, 18.766], [4.613, 1.728, 24.087], [2.157, 5.859, 18.372], [3.18, 9.892, 17.256], [6.367, 10.0, 20.766], [4.624, 6.073, 20.418], [6.205, 4.543, 20.804], [1.11, 1.728, 24.086], [7.357, 0.008, 18.513], [1.109, 3.195, 22.694], [1.111, 6.978, 24.081], [3.015, 4.432, 20.847], [9.788, 4.566, 20.884], [8.6, 3.004, 15.649], [6.368, 0.437, 24.458], [4.612, 3.189, 22.692], [2.861, 5.686, 24.446], [9.865, 9.565, 22.987], [8.108, 5.721, 22.504], [2.86, 4.308, 22.982], [8.109, 3.194, 22.696], [1.103, 5.719, 22.501], [10.164, 6.975, 20.172], [4.507, 9.919, 18.786], [6.29, 7.205, 20.585], [8.29, 6.277, 20.254], [6.212, 9.044, 16.853], [2.862, 8.126, 24.512], [2.563, 1.616, 19.976], [4.355, 0.492, 20.433], [2.871, 6.994, 20.659], [6.363, 5.686, 24.46], [9.814, 9.712, 20.802], [6.362, 8.127, 24.517], [0.968, 0.31, 20.292], [6.368, 9.561, 22.99], [8.12, 0.47, 22.505], [8.293, 0.483, 20.34], [9.594, 3.218, 19.412], [6.361, 4.312, 22.986], [9.541, 4.44, 14.556], [9.86, 2.879, 24.514], [2.862, 0.436, 24.454], [8.114, 6.975, 24.088], [2.861, 2.877, 24.512], [9.907, 3.849, 17.192], [4.64, 4.712, 18.676], [1.114, 8.445, 22.69], [9.858, 5.687, 24.456], [2.865, 9.561, 22.987], [4.594, 0.828, 16.518], [4.705, 5.488, 16.029], [7.204, 0.267, 15.129], [1.196, 4.518, 17.175], [6.444, 0.45, 16.815], [1.909, 0.394, 16.0], [2.951, 2.071, 12.447], [3.602, 6.465, 17.145], [7.738, 2.351, 19.896], [2.508, 3.185, 17.132], [7.108, 2.455, 17.088], [6.826, 6.438, 14.623], [6.762, 10.328, 10.841], [9.858, 1.55, 15.686], [4.711, 7.238, 18.497], [5.327, 5.548, 14.162], [0.129, 0.234, 16.868], [7.287, 2.532, 14.188], [1.464, 3.787, 13.756], [3.255, 2.043, 15.182], [3.949, 3.904, 13.997], [1.487, 9.968, 18.346], [6.974, 1.017, 13.105], [8.108, 4.751, 18.892], [7.79, 8.43, 15.169]]}, "structure_after_r2SCAN": {"cell_angstrom": [10.5, 10.5, 30.0], "elements": "O O Si O O O O Si Si O O Si O O O Si O O Si Si Si O O Si O O O Si O O Si Si O O O O O Si Si O O O Si Si O O Si O O Si O O O O O O O O O Si O Si Si O O O O Si Si O O Si O Hf O Hf O Hf Hf O O Hf Hf O O O O Hf O O O O O O O Hf O Hf O Hf O Hf O O Hf O O Hf O O O Hf O Hf O O O O O Hf O O O Hf O O O O Hf Hf O Hf Hf Hf O O O Hf O O O O O Hf O O O Ta Ta O O Ta O O O O O O O Ta Ta O O Ca O O Ta O Ca", "tags": "0111010001010011100100100000110011000100101011101110101000011010111101111122111211212222112221121111121221112222222211111211121212211212222112221111111111111111111111111", "positions_angstrom": [[2.293, 9.936, 7.458], [7.112, 8.992, 12.993], [4.115, 7.1, 11.788], [9.769, 3.284, 12.358], [10.026, 10.475, 7.664], [5.825, 4.32, 12.474], [7.614, 9.796, 6.355], [3.198, 8.731, 6.864], [0.568, 2.601, 8.932], [4.436, 3.219, 10.503], [9.346, 1.275, 5.567], [3.718, 0.529, 11.786], [1.461, 1.271, 8.939], [9.196, 4.045, 5.698], [4.891, 0.408, 12.89], [6.305, 6.037, 10.044], [4.897, 8.489, 11.534], [6.15, 9.936, 8.51], [1.002, 10.329, 8.358], [5.929, 3.455, 11.113], [3.392, 6.002, 7.74], [3.493, 7.612, 8.017], [6.388, 1.946, 11.389], [0.441, 7.893, 6.064], [5.853, 1.203, 6.549], [0.282, 7.858, 7.705], [1.754, 5.787, 7.807], [6.083, 5.442, 7.006], [7.097, 7.298, 10.754], [4.326, 0.484, 10.278], [0.398, 6.431, 8.516], [9.341, 2.633, 6.487], [6.844, 4.512, 10.252], [2.737, 4.567, 11.538], [2.081, 8.043, 5.792], [0.166, 2.857, 7.39], [4.703, 9.292, 6.382], [3.157, 4.061, 10.005], [6.062, 10.117, 6.894], [10.09, 9.16, 5.483], [0.156, 4.04, 18.74], [6.029, 2.026, 9.01], [0.084, 4.324, 13.301], [9.2, 10.286, 6.258], [0.919, 9.474, 9.746], [1.667, 3.648, 9.506], [1.039, 9.8, 11.335], [9.614, 5.577, 7.92], [0.442, 0.756, 11.71], [2.875, 3.443, 12.687], [9.824, 2.378, 9.977], [6.267, 6.156, 8.449], [4.578, 6.64, 13.293], [4.55, 5.86, 6.539], [2.562, 9.901, 11.884], [10.116, 6.56, 5.552], [7.469, 5.895, 6.233], [5.995, 3.833, 7.01], [8.076, 2.392, 7.467], [5.859, 0.535, 9.743], [2.521, 7.125, 11.642], [9.087, 5.544, 6.343], [9.751, 1.858, 11.541], [3.85, 4.76, 8.71], [0.362, 8.444, 11.992], [0.314, 5.801, 12.639], [4.786, 6.128, 10.666], [0.902, 6.945, 11.625], [6.465, 2.39, 7.492], [8.57, 0.987, 12.185], [0.458, 6.511, 10.109], [6.531, 8.639, 11.532], [9.081, 1.796, 20.425], [5.41, 8.576, 18.615], [3.682, 0.48, 22.091], [7.174, 1.742, 23.67], [1.856, 9.838, 20.502], [0.309, 5.947, 19.956], [2.156, 3.313, 18.865], [5.42, 2.893, 24.099], [1.609, 5.334, 15.508], [5.458, 3.621, 18.653], [8.92, 4.328, 22.568], [3.971, 2.193, 18.947], [3.682, 5.73, 22.086], [8.927, 0.452, 24.044], [0.171, 0.486, 22.087], [3.676, 6.99, 23.667], [9.385, 1.05, 18.144], [2.501, 7.942, 15.934], [8.93, 8.143, 24.097], [7.178, 8.458, 22.284], [3.679, 8.457, 22.279], [9.015, 9.244, 16.076], [7.008, 7.533, 18.203], [3.675, 1.742, 23.67], [1.092, 5.99, 17.771], [2.509, 9.722, 16.775], [5.442, 10.017, 20.372], [3.669, 6.102, 20.013], [5.184, 4.498, 20.388], [0.172, 1.743, 23.669], [6.559, -0.042, 18.133], [0.171, 3.21, 22.277], [0.174, 6.993, 23.664], [2.066, 4.501, 20.446], [8.862, 4.646, 20.473], [7.931, 3.106, 15.437], [5.431, 0.452, 24.042], [3.674, 3.204, 22.275], [1.924, 5.7, 24.029], [8.927, 9.58, 22.571], [7.17, 5.736, 22.087], [1.923, 4.323, 22.565], [7.172, 3.209, 22.279], [0.166, 5.733, 22.084], [9.231, 7.037, 19.712], [3.672, 9.931, 18.402], [5.424, 7.195, 20.196], [7.384, 6.312, 19.814], [5.333, 8.989, 16.491], [1.924, 8.14, 24.095], [1.63, 1.683, 19.796], [3.417, 0.499, 20.028], [1.93, 7.027, 20.184], [5.425, 5.7, 24.043], [8.892, 9.724, 20.392], [5.424, 8.142, 24.101], [0.055, 0.315, 19.868], [5.43, 9.576, 22.573], [7.182, 0.485, 22.088], [7.376, 0.514, 20.013], [8.692, 3.257, 19.068], [5.423, 4.327, 22.57], [9.82, 4.344, 14.75], [8.922, 2.894, 24.097], [1.924, 0.451, 24.038], [7.176, 6.99, 23.671], [1.923, 2.892, 24.095], [8.934, 3.936, 17.027], [3.597, 4.74, 18.242], [0.177, 8.46, 22.273], [8.921, 5.702, 24.039], [1.928, 9.576, 22.57], [3.879, 0.723, 16.073], [4.298, 5.523, 15.79], [6.744, 0.085, 14.926], [0.302, 4.51, 16.656], [5.733, 0.407, 16.436], [1.213, 0.233, 15.547], [2.916, 1.91, 12.191], [2.851, 6.288, 16.721], [6.806, 2.345, 19.408], [1.436, 3.014, 16.858], [6.357, 2.393, 16.616], [6.962, 5.311, 14.916], [6.754, 10.131, 10.847], [9.145, 1.608, 15.492], [3.798, 7.254, 18.166], [5.271, 5.065, 14.133], [-0.513, 0.182, 16.515], [6.934, 2.374, 13.87], [1.464, 3.497, 13.517], [2.427, 2.035, 15.064], [3.903, 3.569, 13.94], [0.855, 9.972, 17.919], [6.838, 0.725, 12.956], [7.12, 4.766, 18.541], [7.176, 8.041, 15.418]]}, "run_times": ["melt and quench of 2 cells with the learned potential PET-MAD, 64 runs (169 atoms): 2,121 to 4,996 s each on 4 vCPUs (AMD EPYC, Intel Xeon).", "r²SCAN relaxation, 128 runs (169 atoms): 104 to 1,045 s each on 16 vCPUs (AMD EPYC, Intel Xeon).", "HSE06 single point, 4 runs (169 atoms): 406 to 755 s each on 16 vCPUs (AMD EPYC)."]}